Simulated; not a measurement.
{"material": "Sc₂Sb on SiGe(110)", "family": "metallic compounds on silicon and germanium", "design": {"semiconductor": "SiGe", "face": "(110)", "contact": "Sc2Sb"}, "name": "Sc₂Sb on SiGe(110)", "semiconductor": "SiGe", "semiconductor_face": "(110)", "contact": "Sc2Sb", "contact_structure": "relaxed from COD 8100587", "contact_space_group": "P4/nmm", "spin": "none, so any magnetic order is left out", "terminating_element": null, "segregated_element": null, "method": "Periodic cells of alternating semiconductor and contact, each with two interfaces and its own orientation of the contact, which takes the strain. The learned potential PET-MAD chose each cell's endings and arrangement. Our DFT code then relaxed all but the semiconductor's middle in r²SCAN (PAW, 480 eV). A barrier joins r²SCAN's Fermi level to the bulk's HSE06 band edges through the electrostatic potential in that middle, with spin–orbit coupling in the valence edge. It and the interface energy are means of the cell's two interfaces. The interface energy is against the bulk semiconductor and the strained contact, whose strain energy is the learned potential's, at the chemical potentials given, which are in the middle of any range that is left free, and against the pure element for any added atoms. That with no reservoir has each cell at the potentials that favour it least, of those that the two crystals allow. A relaxation has settled once its forces are under 0.12 eV/Å and the next step promises under 0.03 eV, or once they are under 0.35 eV/Å and two steps have gained under 0.03 eV.", "check_against_measurements": {"summary": "This method failed its comparison with measurements on such contacts. Against published barriers of 12 compound contacts on Si and Ge, half of them sputtered nitrides and most with one reading, it was 0.30 eV off (root mean square). The difference between two contacts was 0.36 eV off, which is worse than the 0.26 eV of predicting none, and had the right sign in only 7 of 18 pairs that differ by 0.2 eV or more. Three of the nitrides, including the worst miss, had an amorphous layer at the interface, which the calculation lacks, but it fails without them too. SiGe and interface energies are unchecked. So these values are this method's, and aren't known to be a real contact's.", "properties": {}}, "notes": ["every interface is clean and at 0 K; the search lets the outer 3 to 4 Å of each crystal mix, which for a reactive metal can take up most or all of the contact, as that may be only 11 Å thick", "the search is short and can miss the lowest arrangement, and the barriers have no image lowering or band bending", "the k-mesh is shifted to leave out the zone's centre, so states at a band's very edge aren't sampled; a negative barrier means that the Fermi level lies in the band, and its size is rough", "VASP supplied the band edges' small steps from the k-mesh to the true extrema, and the spin–orbit shift", "SiGe is an ordered crystal, which stands for the alloy with equal parts"], "caution": "Some of these results are doubtful; see the notes after them.", "electron_barrier_eV": 0.5, "hole_barrier_eV": 0.54, "hse06_band_gap_eV": 1.03, "interface_energy_J_per_m2": 0.02, "interface_energy_with_no_reservoir_J_per_m2": 0.61, "values_are": "means over the cells", "cells_without_a_result": 0, "barrier_standard_error_eV": 0.1, "barrier_standard_error_is": "from the 0.14 eV by which such a contact's cells usually scatter", "chemical_potentials_against_the_elements_eV": {"Si": 0.01, "Ge": 0.01, "Sc": -0.68, "Sb": -1.38}, "cells": [{"contact_face": "(001)", "contact_strains_percent": [3.9, -2.0], "area_angstrom2": 108.7, "formula": "Ge67Sb24Sc60Si65", "electron_barrier_eV": 0.5, "hole_barrier_eV": 0.54, "interface_energy_J_per_m2": 0.03, "k_mesh": [4, 2, 1], "largest_force_eV_per_angstrom": 0.037, "relaxation_settled": true, "thickest_mixed_layer_angstrom": 3.2, "contact_atoms": 84, "contact_atoms_over_3.6_angstrom_from_the_semiconductors": 51, "structure_from_the_learned_potential": {"lattice_angstrom": [[-7.841, 5.545, 0.0], [-3.921, -11.089, 0.0], [-4.303, -0.738, 43.874]], "species": ["Sc", "Sc", "Sc", "Sc", "Sc", "Sc", "Sb", "Sb", "Sb", "Sb", "Sb", "Sb", "Sc", "Sc", "Sc", "Sc", "Sc", "Sc", "Sc", "Sc", "Sc", "Si", "Ge", "Si", "Ge", "Ge", "Si", "Ge", "Si", "Ge", "Ge", "Si", "Sc", "Sc", "Sc", "Sc", "Si", "Si", "Ge", "Ge", "Si", "Si", "Ge", "Ge", "Si", "Ge", "Ge", "Ge", "Si", "Si", "Ge", "Ge", "Si", "Si", "Ge", "Si", "Si", "Si", "Si", "Si", "Si", "Ge", "Ge", "Ge", "Ge", "Ge", "Si", "Si", "Si", "Si", "Si", "Ge", "Ge", "Ge", "Ge", "Ge", "Si", "Si", "Si", "Si", "Si", "Ge", "Ge", "Ge", "Ge", "Ge", "Si", "Si", "Si", "Si", "Si", "Ge", "Ge", "Ge", "Ge", "Ge", "Si", "Si", "Si", "Si", "Si", "Ge", "Ge", "Ge", "Ge", "Ge", "Si", "Si", "Si", "Si", "Si", "Ge", "Ge", "Ge", "Ge", "Ge", "Si", "Si", "Si", "Si", "Si", "Ge", "Ge", "Ge", "Ge", "Ge", "Ge", "Ge", "Si", "Si", "Ge", "Si", "Ge", "Si", "Si", "Ge", "Si", "Ge", "Si", "Ge", "Si", "Ge", "Ge", "Si", "Ge", "Si", "Sc", "Sc", "Sc", "Ge", "Ge", "Si", "Ge", "Si", "Ge", "Si", "Si", "Ge", "Sc", "Ge", "Sc", "Sc", "Sc", "Sc", "Sc", "Sc", "Sc", "Si", "Sb", "Sb", "Sb", "Sb", "Sb", "Sb", "Sc", "Sc", "Sc", "Sc", "Sc", "Sc", "Sc", "Sc", "Sc", "Sc", "Sc", "Sc", "Sb", "Sb", "Sb", "Sb", "Sb", "Sb", "Sc", "Sc", "Sc", "Sc", "Sc", "Sc", "Sc", "Sc", "Sc", "Sc", "Sc", "Sc", "Sb", "Sb", "Sb", "Sb", "Sb", "Sb", "Sc", "Sc", "Sc", "Sc", "Sc", "Sc"], "cartesian_positions_angstrom": [[-7.205, -0.056, -17.05], [-3.473, 1.824, -17.032], [-3.356, -7.466, -16.985], [-5.279, -3.74, -16.998], [-1.481, -1.875, -16.985], [-9.142, -5.472, -16.776], [-6.37, 2.85, -16.569], [-4.572, -10.1, -16.538], [-2.283, -4.725, -16.486], [-6.304, -6.563, -16.482], [-4.324, -1.006, -16.475], [-8.135, -2.757, -16.289], [-7.502, 4.902, -14.456], [-7.92, 1.565, -14.38], [-6.377, -4.763, -14.194], [-6.158, -1.535, -14.173], [-8.418, -7.919, -14.212], [-2.896, 0.201, -14.192], [-3.338, -3.193, -14.18], [-9.768, -1.128, -14.146], [-5.093, -7.989, -14.088], [-8.982, -5.242, -13.774], [-10.559, -3.528, -13.079], [-6.711, 3.115, -12.76], [-4.108, -5.639, -12.476], [-4.792, -10.293, -12.529], [-1.834, -4.502, -12.44], [-7.879, -0.64, -12.237], [-5.363, -3.309, -12.163], [-7.162, -6.417, -12.154], [-3.965, -1.325, -12.107], [-6.866, -8.95, -12.067], [-5.571, 0.885, -12.031], [-8.091, -3.408, -11.833], [-1.232, -1.901, -11.763], [-5.729, 4.012, -10.563], [-0.101, -0.017, -9.98], [-3.898, -5.482, -9.979], [-9.881, -4.098, -9.968], [-1.892, -4.129, -9.888], [-7.674, -5.467, -9.829], [-7.791, 0.006, -9.844], [-5.769, -4.0, -9.803], [-2.116, 1.372, -9.819], [-3.94, -0.196, -9.822], [-5.82, 1.376, -9.528], [-3.916, -6.941, -7.992], [-7.86, 4.226, -7.865], [-1.918, -2.803, -7.86], [-9.822, -2.834, -7.912], [-7.799, -6.891, -7.83], [-7.863, -1.434, -7.9], [-5.887, -8.316, -7.874], [-5.885, -2.755, -7.796], [-3.895, -1.463, -7.809], [-5.878, 2.837, -7.705], [-3.898, -0.004, -5.897], [-7.851, -5.51, -5.867], [0.003, 0.014, -5.871], [-3.91, -5.587, -5.946], [-7.855, -0.033, -5.92], [-5.861, -4.18, -5.873], [-5.88, 1.353, -5.828], [-1.956, -4.177, -5.889], [-1.951, 1.402, -5.891], [-9.816, -4.137, -5.89], [-5.881, -8.317, -3.921], [-5.881, -2.772, -3.921], [-9.802, -2.772, -3.921], [-1.96, -2.772, -3.921], [-5.881, 2.772, -3.921], [-3.921, -1.386, -3.921], [-7.841, -6.931, -3.921], [-7.841, 4.158, -3.921], [-3.921, -6.931, -3.921], [-7.841, -1.386, -3.921], [-3.921, -5.545, -1.96], [-3.921, 0.0, -1.96], [-7.841, 0.0, -1.96], [-11.762, -5.545, -1.96], [-7.841, -5.545, -1.96], [-1.96, 1.386, -1.96], [-5.881, -4.158, -1.96], [-9.802, -4.158, -1.96], [-1.96, -4.158, -1.96], [-5.881, 1.386, -1.96], [-1.96, -2.772, 0.0], [-5.881, -8.317, 0.0], [-5.881, 2.772, 0.0], [-9.802, -2.772, 0.0], [-5.881, -2.772, 0.0], [-3.921, -6.931, 0.0], [-3.921, -1.386, 0.0], [-7.841, -1.386, 0.0], [-7.841, 4.158, 0.0], [-7.841, -6.931, 0.0], [-11.762, -5.545, 1.96], [-3.921, -5.545, 1.96], [-7.841, -5.545, 1.96], [-7.841, 0.0, 1.96], [-3.921, 0.0, 1.96], [-1.96, -4.158, 1.96], [-1.96, 1.386, 1.96], [-5.881, 1.386, 1.96], [-9.802, -4.158, 1.96], [-5.881, -4.158, 1.96], [-9.802, -2.772, 3.921], [-1.96, -2.772, 3.921], [-5.881, -2.772, 3.921], [-5.881, 2.772, 3.921], [-5.881, -8.317, 3.921], [-7.841, 4.158, 3.921], [-3.921, -6.931, 3.921], [-7.841, -6.931, 3.921], [-7.841, -1.386, 3.921], [-3.921, -1.386, 3.921], [-7.833, 0.021, 5.852], [-0.019, -0.001, 5.888], [-3.908, -0.005, 5.873], [-7.851, -5.569, 5.943], [-3.931, -5.538, 5.888], [-9.817, -4.174, 5.885], [-1.958, -4.159, 5.898], [-5.896, -4.173, 5.878], [-5.857, 1.382, 5.85], [-1.967, 1.41, 5.912], [-7.865, -1.46, 7.727], [-3.907, -1.474, 7.774], [-5.862, 2.773, 7.786], [-9.872, -2.75, 7.818], [-7.812, 4.148, 7.847], [-5.889, -8.276, 7.896], [-3.949, -6.87, 7.887], [-5.893, -2.817, 7.854], [-1.929, -2.808, 7.896], [-7.868, -6.878, 8.009], [-3.864, -0.038, 9.671], [-5.854, 1.324, 9.663], [-7.861, -0.139, 9.683], [-5.797, -9.714, 9.825], [-11.588, -5.621, 9.866], [-9.846, -3.968, 9.861], [-1.992, -4.167, 9.914], [-3.982, -5.564, 9.927], [-5.9, -4.103, 9.894], [-7.933, -5.43, 10.062], [-1.752, -0.934, 11.631], [-4.42, 2.478, 11.751], [-7.523, 1.444, 11.802], [-7.946, -1.388, 11.829], [-4.552, -0.635, 11.914], [-5.937, -2.749, 11.914], [-6.876, 4.17, 11.988], [-10.017, -2.712, 11.997], [-4.091, -6.696, 12.083], [-5.532, -9.055, 12.199], [-2.298, -3.713, 12.434], [-8.447, -5.94, 12.429], [-11.192, -4.668, 13.601], [-3.246, -1.926, 13.89], [-7.88, -3.587, 13.836], [-6.335, -7.088, 13.871], [-9.591, -0.422, 13.854], [-4.652, -4.307, 13.867], [-6.242, -0.64, 14.035], [-3.052, 0.807, 14.125], [-8.311, 3.033, 14.168], [-5.613, 2.091, 14.311], [-3.808, -6.25, 16.064], [-9.638, -4.522, 16.148], [-5.81, -2.612, 16.2], [-7.849, 0.95, 16.219], [-1.572, -0.685, 16.31], [-7.523, -8.165, 16.336], [-6.494, 3.737, 16.654], [-2.815, -3.44, 16.615], [-6.707, -5.352, 16.682], [-8.691, -1.795, 16.689], [-4.679, -9.006, 16.707], [-4.808, 0.22, 16.735], [-7.665, -8.163, 19.18], [-1.772, -0.763, 19.173], [-7.661, 1.073, 19.121], [-5.705, -2.611, 19.121], [-3.749, -6.301, 19.08], [-9.626, -4.463, 19.105], [-4.715, -9.075, 19.641], [-6.68, 3.852, 19.623], [-4.722, 0.155, 19.653], [-2.768, -3.533, 19.588], [-8.653, -1.696, 19.623], [-6.682, -5.382, 19.626], [-2.754, 1.074, 21.804], [-8.653, 2.944, 21.776], [-6.688, -0.771, 21.772], [-4.724, -4.459, 21.756], [-10.6, -2.617, 21.772], [-8.644, -6.31, 21.78], [-5.703, -7.237, 21.818], [-11.585, -5.386, 21.835], [-5.705, 2.009, 21.823], [-3.735, -1.692, 21.826], [-9.631, 0.166, 21.782], [-7.665, -3.541, 21.809], [-7.657, -8.163, 23.969], [-1.776, -0.754, 24.036], [-7.68, 1.089, 23.934], [-5.707, -2.619, 23.958], [-3.742, -6.314, 23.929], [-9.618, -4.46, 23.96], [-4.707, -9.084, 24.553], [-6.683, 3.864, 24.471], [-4.738, 0.167, 24.448], [-2.763, -3.534, 24.415], [-8.65, -1.69, 24.46], [-6.67, -5.402, 24.461]]}, "structure_relaxed_in_r2scan": {"lattice_angstrom": [[-7.841, 5.545, 0.0], [-3.921, -11.089, 0.0], [-4.31, -0.746, 43.904]], "species": ["Sc", "Sc", "Sc", "Sc", "Sc", "Sc", "Sb", "Sb", "Sb", "Sb", "Sb", "Sb", "Sc", "Sc", "Sc", "Sc", "Sc", "Sc", "Sc", "Sc", "Sc", "Si", "Ge", "Si", "Ge", "Ge", "Si", "Ge", "Si", "Ge", "Ge", "Si", "Sc", "Sc", "Sc", "Sc", "Si", "Si", "Ge", "Ge", "Si", "Si", "Ge", "Ge", "Si", "Ge", "Ge", "Ge", "Si", "Si", "Ge", "Ge", "Si", "Si", "Ge", "Si", "Si", "Si", "Si", "Si", "Si", "Ge", "Ge", "Ge", "Ge", "Ge", "Si", "Si", "Si", "Si", "Si", "Ge", "Ge", "Ge", "Ge", "Ge", "Si", "Si", "Si", "Si", "Si", "Ge", "Ge", "Ge", "Ge", "Ge", "Si", "Si", "Si", "Si", "Si", "Ge", "Ge", "Ge", "Ge", "Ge", "Si", "Si", "Si", "Si", "Si", "Ge", "Ge", "Ge", "Ge", "Ge", "Si", "Si", "Si", "Si", "Si", "Ge", "Ge", "Ge", "Ge", "Ge", "Si", "Si", "Si", "Si", "Si", "Ge", "Ge", "Ge", "Ge", "Ge", "Ge", "Ge", "Si", "Si", "Ge", "Si", "Ge", "Si", "Si", "Ge", "Si", "Ge", "Si", "Ge", "Si", "Ge", "Ge", "Si", "Ge", "Si", "Sc", "Sc", "Sc", "Ge", "Ge", "Si", "Ge", "Si", "Ge", "Si", "Si", "Ge", "Sc", "Ge", "Sc", "Sc", "Sc", "Sc", "Sc", "Sc", "Sc", "Si", "Sb", "Sb", "Sb", "Sb", "Sb", "Sb", "Sc", "Sc", "Sc", "Sc", "Sc", "Sc", "Sc", "Sc", "Sc", "Sc", "Sc", "Sc", "Sb", "Sb", "Sb", "Sb", "Sb", "Sb", "Sc", "Sc", "Sc", "Sc", "Sc", "Sc", "Sc", "Sc", "Sc", "Sc", "Sc", "Sc", "Sb", "Sb", "Sb", "Sb", "Sb", "Sb", "Sc", "Sc", "Sc", "Sc", "Sc", "Sc"], "cartesian_positions_angstrom": [[-7.152, -0.07, -17.066], [-3.482, 1.819, -17.046], [-3.348, -7.5, -17.012], [-5.252, -3.755, -17.038], [-1.483, -1.909, -17.031], [-9.127, -5.482, -16.848], [-6.354, 2.835, -16.587], [-4.551, -10.134, -16.578], [-2.273, -4.755, -16.532], [-6.273, -6.567, -16.52], [-4.3, -1.016, -16.503], [-8.096, -2.774, -16.346], [-7.469, 4.866, -14.493], [-7.956, 1.528, -14.436], [-6.319, -4.799, -14.205], [-6.137, -1.56, -14.192], [-8.41, -7.904, -14.182], [-2.879, 0.2, -14.218], [-3.279, -3.192, -14.212], [-9.732, -1.127, -14.197], [-5.113, -8.0, -14.096], [-8.955, -5.174, -13.866], [-10.567, -3.519, -13.079], [-6.735, 3.048, -12.791], [-4.084, -5.641, -12.442], [-4.767, -10.352, -12.6], [-1.85, -4.536, -12.489], [-7.864, -0.64, -12.243], [-5.336, -3.348, -12.197], [-7.278, -6.352, -12.226], [-3.957, -1.344, -12.119], [-6.808, -9.004, -12.103], [-5.545, 0.87, -12.013], [-8.07, -3.434, -11.845], [-1.235, -1.92, -11.777], [-5.702, 4.02, -10.692], [-0.091, -0.036, -9.938], [-3.88, -5.439, -9.944], [-9.893, -4.089, -9.957], [-1.887, -4.047, -9.864], [-7.714, -5.449, -9.789], [-7.834, 0.02, -9.831], [-5.796, -3.999, -9.791], [-2.122, 1.353, -9.845], [-3.949, -0.206, -9.813], [-5.852, 1.407, -9.548], [-3.918, -6.94, -7.999], [-7.885, 4.247, -7.833], [-1.927, -2.793, -7.812], [-9.818, -2.83, -7.898], [-7.807, -6.901, -7.826], [-7.87, -1.409, -7.891], [-5.891, -8.328, -7.885], [-5.905, -2.747, -7.781], [-3.911, -1.46, -7.799], [-5.905, 2.851, -7.701], [-3.903, 0.004, -5.892], [-7.849, -5.512, -5.863], [0.0, 0.022, -5.851], [-3.918, -5.587, -5.945], [-7.861, -0.02, -5.908], [-5.87, -4.18, -5.871], [-5.885, 1.363, -5.831], [-1.966, -4.176, -5.87], [-1.956, 1.405, -5.889], [-9.815, -4.137, -5.884], [-5.881, -8.317, -3.921], [-5.881, -2.772, -3.921], [-9.802, -2.772, -3.921], [-1.96, -2.772, -3.921], [-5.881, 2.772, -3.921], [-3.921, -1.386, -3.921], [-7.841, -6.931, -3.921], [-7.841, 4.158, -3.921], [-3.921, -6.931, -3.921], [-7.841, -1.386, -3.921], [-3.921, -5.545, -1.96], [-3.921, 0.0, -1.96], [-7.841, 0.0, -1.96], [-11.762, -5.545, -1.96], [-7.841, -5.545, -1.96], [-1.96, 1.386, -1.96], [-5.881, -4.158, -1.96], [-9.802, -4.158, -1.96], [-1.96, -4.158, -1.96], [-5.881, 1.386, -1.96], [-1.96, -2.772, 0.0], [-5.881, -8.317, 0.0], [-5.881, 2.772, 0.0], [-9.802, -2.772, 0.0], [-5.881, -2.772, 0.0], [-3.921, -6.931, 0.0], [-3.921, -1.386, 0.0], [-7.841, -1.386, 0.0], [-7.841, 4.158, 0.0], [-7.841, -6.931, 0.0], [-11.762, -5.545, 1.96], [-3.921, -5.545, 1.96], [-7.841, -5.545, 1.96], [-7.841, 0.0, 1.96], [-3.921, 0.0, 1.96], [-1.96, -4.158, 1.96], [-1.96, 1.386, 1.96], [-5.881, 1.386, 1.96], [-9.802, -4.158, 1.96], [-5.881, -4.158, 1.96], [-9.802, -2.772, 3.921], [-1.96, -2.772, 3.921], [-5.881, -2.772, 3.921], [-5.881, 2.772, 3.921], [-5.881, -8.317, 3.921], [-7.841, 4.158, 3.921], [-3.921, -6.931, 3.921], [-7.841, -6.931, 3.921], [-7.841, -1.386, 3.921], [-3.921, -1.386, 3.921], [-7.83, 0.024, 5.85], [-0.02, 0.006, 5.885], [-3.901, -0.0, 5.867], [-7.841, -5.557, 5.933], [-3.931, -5.532, 5.887], [-9.816, -4.169, 5.883], [-1.957, -4.155, 5.899], [-5.888, -4.161, 5.878], [-5.854, 1.388, 5.849], [-1.968, 1.414, 5.904], [-7.855, -1.452, 7.72], [-3.892, -1.453, 7.778], [-5.869, 2.81, 7.758], [-9.874, -2.723, 7.795], [-7.823, 4.163, 7.847], [-5.887, -8.282, 7.882], [-3.96, -6.858, 7.884], [-5.875, -2.798, 7.852], [-1.924, -2.814, 7.907], [-7.855, -6.856, 8.005], [-3.906, 0.038, 9.628], [-5.884, 1.393, 9.639], [-7.841, -0.114, 9.649], [-5.791, -9.701, 9.842], [-11.577, -5.607, 9.854], [-9.844, -3.941, 9.829], [-1.989, -4.173, 9.937], [-3.982, -5.574, 9.94], [-5.873, -4.069, 9.898], [-7.92, -5.374, 10.021], [-1.846, -0.968, 11.568], [-4.484, 2.396, 11.806], [-7.578, 1.45, 11.781], [-7.933, -1.34, 11.834], [-4.576, -0.555, 11.873], [-5.888, -2.712, 11.935], [-6.919, 4.208, 11.957], [-9.967, -2.695, 11.961], [-4.124, -6.77, 12.091], [-5.567, -9.042, 12.189], [-2.329, -3.707, 12.468], [-8.437, -5.958, 12.34], [-11.186, -4.61, 13.57], [-3.28, -1.906, 13.962], [-7.861, -3.604, 13.82], [-6.396, -7.093, 13.871], [-9.592, -0.433, 13.862], [-4.649, -4.348, 13.888], [-6.226, -0.643, 14.039], [-3.025, 0.794, 14.129], [-8.28, 3.067, 14.148], [-5.552, 2.116, 14.36], [-3.791, -6.254, 16.091], [-9.617, -4.56, 16.115], [-5.808, -2.633, 16.194], [-7.813, 0.928, 16.186], [-1.558, -0.745, 16.296], [-7.498, -8.214, 16.343], [-6.46, 3.71, 16.677], [-2.8, -3.475, 16.609], [-6.704, -5.38, 16.675], [-8.703, -1.828, 16.672], [-4.639, -9.034, 16.651], [-4.783, 0.173, 16.742], [-7.665, -8.196, 19.176], [-1.761, -0.782, 19.156], [-7.646, 1.051, 19.098], [-5.727, -2.629, 19.103], [-3.754, -6.318, 19.061], [-9.627, -4.497, 19.071], [-4.706, -9.099, 19.605], [-6.677, 3.821, 19.622], [-4.717, 0.127, 19.653], [-2.765, -3.553, 19.581], [-8.653, -1.719, 19.601], [-6.681, -5.405, 19.605], [-2.741, 1.055, 21.797], [-8.646, 2.922, 21.786], [-6.689, -0.792, 21.778], [-4.732, -4.484, 21.757], [-10.599, -2.638, 21.768], [-8.633, -6.328, 21.782], [-5.695, -7.261, 21.796], [-11.575, -5.406, 21.81], [-5.696, 1.986, 21.821], [-3.733, -1.718, 21.817], [-9.63, 0.145, 21.768], [-7.668, -3.553, 21.79], [-7.648, -8.185, 23.969], [-1.774, -0.777, 24.03], [-7.671, 1.069, 23.946], [-5.709, -2.638, 23.955], [-3.742, -6.337, 23.936], [-9.615, -4.477, 23.955], [-4.697, -9.107, 24.555], [-6.673, 3.846, 24.472], [-4.734, 0.139, 24.447], [-2.767, -3.563, 24.429], [-8.665, -1.7, 24.468], [-6.663, -5.423, 24.459]]}}, {"contact_face": "(101)", "contact_strains_percent": [3.3, -6.3], "area_angstrom2": 108.7, "formula": "Ge65Sb18Sc47Si65", "electron_barrier_eV": 0.5, "hole_barrier_eV": 0.53, "interface_energy_J_per_m2": 0.01, "k_mesh": [4, 2, 1], "largest_force_eV_per_angstrom": 0.087, "relaxation_settled": true, "thickest_mixed_layer_angstrom": 4.1, "contact_atoms": 65, "contact_atoms_over_3.6_angstrom_from_the_semiconductors": 31, "structure_from_the_learned_potential": {"lattice_angstrom": [[-7.841, 5.545, 0.0], [-3.921, -11.089, 0.0], [-0.648, -0.733, 38.795]], "species": ["Sb", "Sb", "Sb", "Sb", "Sb", "Sb", "Ge", "Sc", "Sc", "Sc", "Sc", "Sc", "Sc", "Sc", "Sc", "Sc", "Sc", "Ge", "Sc", "Ge", "Si", "Ge", "Si", "Ge", "Si", "Si", "Si", "Sc", "Sc", "Ge", "Si", "Ge", "Si", "Si", "Ge", "Ge", "Si", "Ge", "Si", "Si", "Si", "Ge", "Ge", "Si", "Ge", "Si", "Ge", "Ge", "Si", "Si", "Si", "Si", "Si", "Ge", "Ge", "Ge", "Ge", "Ge", "Si", "Si", "Si", "Si", "Si", "Ge", "Ge", "Ge", "Ge", "Ge", "Si", "Si", "Si", "Si", "Si", "Ge", "Ge", "Ge", "Ge", "Ge", "Si", "Si", "Si", "Si", "Si", "Ge", "Ge", "Ge", "Ge", "Ge", "Si", "Si", "Si", "Si", "Si", "Ge", "Ge", "Ge", "Ge", "Ge", "Si", "Si", "Si", "Si", "Si", "Ge", "Ge", "Ge", "Ge", "Ge", "Si", "Si", "Si", "Si", "Si", "Ge", "Ge", "Ge", "Ge", "Ge", "Si", "Ge", "Ge", "Ge", "Ge", "Si", "Si", "Ge", "Si", "Si", "Ge", "Si", "Si", "Si", "Ge", "Si", "Ge", "Ge", "Si", "Ge", "Sc", "Ge", "Si", "Ge", "Ge", "Si", "Si", "Si", "Sc", "Ge", "Ge", "Sc", "Sc", "Sc", "Si", "Si", "Sc", "Sc", "Sc", "Sc", "Sc", "Sb", "Sb", "Sb", "Sb", "Sb", "Sb", "Sc", "Sc", "Sc", "Sc", "Sc", "Sc", "Sc", "Sc", "Sc", "Sc", "Sc", "Sc", "Sb", "Sb", "Sb", "Sb", "Sb", "Sb", "Sc", "Sc", "Sc", "Sc", "Sc", "Sc", "Sc", "Sc", "Sc", "Sc", "Sc", "Sc"], "cartesian_positions_angstrom": [[-3.455, -2.983, -15.685], [-3.642, 2.413, -15.6], [-7.397, 0.365, -15.566], [-7.2, 4.6, -15.622], [-3.624, -7.023, -15.573], [-7.369, -4.629, -15.525], [-2.153, 0.047, -14.603], [-10.088, -3.91, -14.593], [-6.293, -2.082, -14.394], [-8.52, 2.52, -14.021], [-4.878, -4.881, -13.87], [-8.763, -6.759, -13.829], [-9.339, -0.991, -13.502], [-5.27, 0.907, -13.38], [-5.4, -8.344, -13.376], [-3.314, -1.747, -13.016], [-0.146, -0.072, -12.59], [-2.524, -4.334, -12.465], [-7.962, -3.834, -12.217], [-6.595, -6.27, -12.111], [-10.674, -3.059, -12.079], [-6.555, 2.974, -12.037], [-2.845, 0.78, -12.03], [-7.039, -1.026, -11.936], [-5.382, -2.888, -11.826], [-3.906, -6.465, -11.778], [-1.177, -2.273, -11.298], [-3.924, 2.865, -10.705], [-4.602, -0.618, -10.401], [-10.004, -4.248, -9.964], [-7.775, -5.49, -9.944], [-6.078, 1.601, -9.869], [-7.758, -0.075, -9.852], [-0.178, -0.318, -9.828], [-1.813, -4.126, -9.758], [-5.82, -4.034, -9.726], [-3.885, -5.454, -9.707], [-2.258, 0.845, -9.559], [-5.925, -8.361, -7.983], [-9.825, -2.833, -7.954], [-5.886, 2.827, -7.835], [-7.834, -6.872, -7.883], [-3.781, -1.283, -7.882], [-1.937, -2.804, -7.732], [-7.841, -1.426, -7.86], [-5.799, -2.665, -7.786], [-3.93, -6.974, -7.865], [-7.848, 4.133, -7.729], [-3.895, -0.004, -5.879], [-7.833, -5.516, -5.892], [-0.017, 0.05, -5.858], [-3.94, -5.59, -5.885], [-7.84, -0.014, -5.897], [-5.859, -4.146, -5.888], [-5.855, 1.374, -5.899], [-1.972, -4.217, -5.833], [-1.984, 1.434, -5.909], [-9.801, -4.137, -5.917], [-5.881, -8.317, -3.921], [-5.881, -2.772, -3.921], [-9.802, -2.772, -3.921], [-1.96, -2.772, -3.921], [-5.881, 2.772, -3.921], [-3.921, -1.386, -3.921], [-7.841, -6.931, -3.921], [-7.841, 4.158, -3.921], [-3.921, -6.931, -3.921], [-7.841, -1.386, -3.921], [-3.921, -5.545, -1.96], [-3.921, 0.0, -1.96], [-7.841, 0.0, -1.96], [-11.762, -5.545, -1.96], [-7.841, -5.545, -1.96], [-1.96, 1.386, -1.96], [-5.881, -4.158, -1.96], [-9.802, -4.158, -1.96], [-1.96, -4.158, -1.96], [-5.881, 1.386, -1.96], [-1.96, -2.772, 0.0], [-5.881, -8.317, 0.0], [-5.881, 2.772, 0.0], [-9.802, -2.772, 0.0], [-5.881, -2.772, 0.0], [-3.921, -6.931, 0.0], [-3.921, -1.386, 0.0], [-7.841, -1.386, 0.0], [-7.841, 4.158, 0.0], [-7.841, -6.931, 0.0], [-11.762, -5.545, 1.96], [-3.921, -5.545, 1.96], [-7.841, -5.545, 1.96], [-7.841, 0.0, 1.96], [-3.921, 0.0, 1.96], [-1.96, -4.158, 1.96], [-1.96, 1.386, 1.96], [-5.881, 1.386, 1.96], [-9.802, -4.158, 1.96], [-5.881, -4.158, 1.96], [-9.802, -2.772, 3.921], [-1.96, -2.772, 3.921], [-5.881, -2.772, 3.921], [-5.881, 2.772, 3.921], [-5.881, -8.317, 3.921], [-7.841, 4.158, 3.921], [-3.921, -6.931, 3.921], [-7.841, -6.931, 3.921], [-7.841, -1.386, 3.921], [-3.921, -1.386, 3.921], [-7.853, 0.006, 5.871], [-0.003, -0.021, 5.933], [-3.912, 0.022, 5.873], [-7.855, -5.56, 5.88], [-3.922, -5.543, 5.867], [-9.806, -4.17, 5.886], [-1.96, -4.15, 5.892], [-5.892, -4.178, 5.847], [-5.89, 1.39, 5.9], [-1.948, 1.4, 5.913], [-5.876, -2.747, 7.753], [-3.912, -1.392, 7.802], [-3.945, -6.928, 7.818], [-7.866, -6.958, 7.834], [-7.843, -1.382, 7.825], [-9.82, -2.757, 7.835], [-1.954, -2.76, 7.861], [-7.836, 4.154, 7.948], [-5.891, 2.734, 7.907], [-5.9, -8.349, 7.929], [-5.95, -4.17, 9.644], [-3.904, -5.476, 9.735], [-7.905, -5.568, 9.794], [-7.843, 0.022, 9.789], [-9.842, -4.141, 9.794], [-3.864, -0.096, 9.808], [-1.934, -4.077, 9.864], [-5.804, 1.345, 9.897], [-7.915, 5.539, 9.972], [-1.986, 1.429, 9.994], [-6.802, -7.43, 11.4], [-3.882, -7.026, 11.531], [-6.011, -2.866, 11.656], [-7.951, -1.377, 11.713], [-3.94, -1.545, 11.736], [-9.837, -2.954, 11.95], [-5.563, 2.696, 11.951], [-1.963, -3.016, 12.077], [-9.513, -5.671, 12.286], [-0.555, -0.758, 12.255], [-6.738, -5.046, 12.751], [-5.875, 0.153, 12.884], [-4.763, -9.13, 12.996], [-2.004, -5.571, 13.381], [-3.812, 1.945, 13.393], [-4.676, -6.159, 13.629], [-4.375, -3.366, 13.915], [-7.647, -2.897, 14.02], [-2.777, -0.506, 13.994], [-7.453, 2.886, 13.942], [-7.09, -6.889, 14.725], [-5.518, -0.772, 15.625], [-9.788, -6.257, 15.6], [-9.601, -1.972, 15.783], [-2.017, -2.814, 15.718], [-5.66, -9.549, 15.774], [-5.984, -4.45, 16.101], [-4.802, 2.036, 16.163], [-4.465, -6.87, 16.372], [-8.15, 0.481, 16.313], [-3.103, -0.67, 17.435], [-7.098, -2.403, 17.554], [-10.943, -4.235, 17.344], [-3.644, -3.997, 17.916], [-7.707, -5.89, 17.856], [-7.587, 3.387, 17.642], [-10.046, -1.246, 18.564], [-6.23, -8.679, 18.417], [-6.095, 0.512, 18.451], [-4.848, -1.952, 19.559], [-8.835, -3.768, 19.477], [-0.954, -0.09, 19.424], [-8.87, 1.296, 19.41], [-5.034, -6.143, 19.42], [-5.081, 3.098, 19.374], [-7.575, -1.196, 20.468], [-3.813, -8.626, 20.414], [-3.76, 0.651, 20.387], [-2.28, -2.193, 21.177], [-6.278, -4.09, 21.132], [-10.131, -5.896, 21.097], [-2.798, -5.631, 21.5], [-6.81, -7.448, 21.531], [-6.753, 1.762, 21.552], [-9.283, -2.876, 22.269], [-1.51, 0.732, 22.339], [-5.102, -1.071, 22.523]]}, "structure_relaxed_in_r2scan": {"lattice_angstrom": [[-7.841, 5.545, 0.0], [-3.921, -11.089, 0.0], [-0.654, -0.761, 38.77]], "species": ["Sb", "Sb", "Sb", "Sb", "Sb", "Sb", "Ge", "Sc", "Sc", "Sc", "Sc", "Sc", "Sc", "Sc", "Sc", "Sc", "Sc", "Ge", "Sc", "Ge", "Si", "Ge", "Si", "Ge", "Si", "Si", "Si", "Sc", "Sc", "Ge", "Si", "Ge", "Si", "Si", "Ge", "Ge", "Si", "Ge", "Si", "Si", "Si", "Ge", "Ge", "Si", "Ge", "Si", "Ge", "Ge", "Si", "Si", "Si", "Si", "Si", "Ge", "Ge", "Ge", "Ge", "Ge", "Si", "Si", "Si", "Si", "Si", "Ge", "Ge", "Ge", "Ge", "Ge", "Si", "Si", "Si", "Si", "Si", "Ge", "Ge", "Ge", "Ge", "Ge", "Si", "Si", "Si", "Si", "Si", "Ge", "Ge", "Ge", "Ge", "Ge", "Si", "Si", "Si", "Si", "Si", "Ge", "Ge", "Ge", "Ge", "Ge", "Si", "Si", "Si", "Si", "Si", "Ge", "Ge", "Ge", "Ge", "Ge", "Si", "Si", "Si", "Si", "Si", "Ge", "Ge", "Ge", "Ge", "Ge", "Si", "Ge", "Ge", "Ge", "Ge", "Si", "Si", "Ge", "Si", "Si", "Ge", "Si", "Si", "Si", "Ge", "Si", "Ge", "Ge", "Si", "Ge", "Sc", "Ge", "Si", "Ge", "Ge", "Si", "Si", "Si", "Sc", "Ge", "Ge", "Sc", "Sc", "Sc", "Si", "Si", "Sc", "Sc", "Sc", "Sc", "Sc", "Sb", "Sb", "Sb", "Sb", "Sb", "Sb", "Sc", "Sc", "Sc", "Sc", "Sc", "Sc", "Sc", "Sc", "Sc", "Sc", "Sc", "Sc", "Sb", "Sb", "Sb", "Sb", "Sb", "Sb", "Sc", "Sc", "Sc", "Sc", "Sc", "Sc", "Sc", "Sc", "Sc", "Sc", "Sc", "Sc"], "cartesian_positions_angstrom": [[-3.457, -2.938, -15.669], [-3.636, 2.462, -15.575], [-7.399, 0.389, -15.551], [-7.199, 4.629, -15.623], [-3.618, -7.011, -15.56], [-7.359, -4.605, -15.506], [-2.085, 0.061, -14.507], [-10.069, -3.896, -14.612], [-6.273, -2.067, -14.407], [-8.556, 2.555, -14.028], [-4.906, -4.883, -13.837], [-8.821, -6.739, -13.802], [-9.278, -0.983, -13.521], [-5.279, 0.938, -13.349], [-5.389, -8.289, -13.325], [-3.327, -1.742, -12.998], [-0.123, -0.043, -12.484], [-2.523, -4.369, -12.536], [-7.948, -3.802, -12.242], [-6.67, -6.268, -12.057], [-10.635, -3.055, -12.091], [-6.573, 3.006, -12.008], [-2.833, 0.813, -12.067], [-6.995, -1.018, -11.922], [-5.365, -2.88, -11.78], [-3.825, -6.456, -11.812], [-1.206, -2.307, -11.276], [-3.958, 2.85, -10.665], [-4.514, -0.604, -10.373], [-10.002, -4.246, -9.981], [-7.768, -5.467, -9.954], [-6.116, 1.572, -9.889], [-7.806, -0.069, -9.851], [-0.18, -0.319, -9.793], [-1.857, -4.096, -9.716], [-5.82, -4.042, -9.705], [-3.882, -5.454, -9.73], [-2.22, 0.883, -9.612], [-5.903, -8.345, -7.991], [-9.814, -2.822, -7.957], [-5.892, 2.814, -7.847], [-7.84, -6.87, -7.905], [-3.857, -1.326, -7.851], [-1.972, -2.799, -7.696], [-7.834, -1.423, -7.862], [-5.826, -2.713, -7.735], [-3.919, -6.958, -7.874], [-7.861, 4.118, -7.713], [-3.908, -0.012, -5.879], [-7.85, -5.529, -5.886], [-0.018, 0.052, -5.858], [-3.938, -5.594, -5.882], [-7.846, -0.015, -5.9], [-5.88, -4.182, -5.861], [-5.861, 1.374, -5.901], [-1.977, -4.218, -5.818], [-1.995, 1.428, -5.918], [-9.807, -4.138, -5.924], [-5.881, -8.317, -3.921], [-5.881, -2.772, -3.921], [-9.802, -2.772, -3.921], [-1.96, -2.772, -3.921], [-5.881, 2.772, -3.921], [-3.921, -1.386, -3.921], [-7.841, -6.931, -3.921], [-7.841, 4.158, -3.921], [-3.921, -6.931, -3.921], [-7.841, -1.386, -3.921], [-3.921, -5.545, -1.96], [-3.921, 0.0, -1.96], [-7.841, 0.0, -1.96], [-11.762, -5.545, -1.96], [-7.841, -5.545, -1.96], [-1.96, 1.386, -1.96], [-5.881, -4.158, -1.96], [-9.802, -4.158, -1.96], [-1.96, -4.158, -1.96], [-5.881, 1.386, -1.96], [-1.96, -2.772, 0.0], [-5.881, -8.317, 0.0], [-5.881, 2.772, 0.0], [-9.802, -2.772, 0.0], [-5.881, -2.772, 0.0], [-3.921, -6.931, 0.0], [-3.921, -1.386, 0.0], [-7.841, -1.386, 0.0], [-7.841, 4.158, 0.0], [-7.841, -6.931, 0.0], [-11.762, -5.545, 1.96], [-3.921, -5.545, 1.96], [-7.841, -5.545, 1.96], [-7.841, 0.0, 1.96], [-3.921, 0.0, 1.96], [-1.96, -4.158, 1.96], [-1.96, 1.386, 1.96], [-5.881, 1.386, 1.96], [-9.802, -4.158, 1.96], [-5.881, -4.158, 1.96], [-9.802, -2.772, 3.921], [-1.96, -2.772, 3.921], [-5.881, -2.772, 3.921], [-5.881, 2.772, 3.921], [-5.881, -8.317, 3.921], [-7.841, 4.158, 3.921], [-3.921, -6.931, 3.921], [-7.841, -6.931, 3.921], [-7.841, -1.386, 3.921], [-3.921, -1.386, 3.921], [-7.846, -0.001, 5.877], [0.005, -0.013, 5.925], [-3.908, 0.018, 5.872], [-7.847, -5.558, 5.88], [-3.919, -5.543, 5.868], [-9.803, -4.164, 5.889], [-1.956, -4.155, 5.887], [-5.888, -4.174, 5.85], [-5.887, 1.384, 5.893], [-1.947, 1.4, 5.91], [-5.862, -2.753, 7.763], [-3.906, -1.389, 7.8], [-3.939, -6.914, 7.831], [-7.856, -6.953, 7.835], [-7.832, -1.386, 7.838], [-9.815, -2.75, 7.838], [-1.945, -2.757, 7.842], [-7.83, 4.159, 7.933], [-5.881, 2.741, 7.882], [-5.888, -8.344, 7.921], [-5.942, -4.158, 9.68], [-3.888, -5.462, 9.743], [-7.902, -5.556, 9.792], [-7.853, 0.029, 9.793], [-9.836, -4.146, 9.799], [-3.856, -0.074, 9.793], [-1.935, -4.057, 9.859], [-5.809, 1.35, 9.872], [-7.911, 5.532, 9.955], [-1.964, 1.438, 10.004], [-6.813, -7.412, 11.372], [-3.862, -7.01, 11.541], [-6.039, -2.837, 11.684], [-7.985, -1.347, 11.744], [-3.94, -1.539, 11.717], [-9.839, -2.964, 11.946], [-5.549, 2.695, 11.908], [-1.973, -3.035, 12.087], [-9.519, -5.675, 12.291], [-0.531, -0.77, 12.232], [-6.781, -5.062, 12.727], [-5.873, 0.118, 12.84], [-4.801, -9.143, 12.919], [-1.993, -5.474, 13.469], [-3.826, 1.939, 13.372], [-4.683, -6.119, 13.603], [-4.441, -3.315, 13.907], [-7.661, -2.89, 14.008], [-2.73, -0.505, 13.963], [-7.394, 2.853, 13.938], [-7.108, -6.882, 14.699], [-5.528, -0.769, 15.602], [-9.797, -6.268, 15.598], [-9.618, -1.944, 15.78], [-1.986, -2.813, 15.65], [-5.634, -9.559, 15.754], [-6.024, -4.463, 16.076], [-4.771, 2.033, 16.155], [-4.503, -6.877, 16.343], [-8.127, 0.496, 16.342], [-3.1, -0.656, 17.389], [-7.095, -2.389, 17.531], [-10.947, -4.235, 17.34], [-3.65, -3.997, 17.824], [-7.736, -5.91, 17.852], [-7.548, 3.372, 17.67], [-10.073, -1.249, 18.539], [-6.22, -8.684, 18.411], [-6.084, 0.517, 18.472], [-4.841, -1.969, 19.538], [-8.833, -3.756, 19.455], [-0.953, -0.104, 19.407], [-8.889, 1.286, 19.39], [-5.044, -6.141, 19.395], [-5.061, 3.088, 19.384], [-7.558, -1.194, 20.452], [-3.822, -8.628, 20.394], [-3.757, 0.627, 20.372], [-2.274, -2.202, 21.17], [-6.27, -4.091, 21.122], [-10.128, -5.897, 21.06], [-2.829, -5.661, 21.514], [-6.801, -7.453, 21.537], [-6.736, 1.752, 21.564], [-9.277, -2.872, 22.247], [-1.523, 0.708, 22.329], [-5.062, -1.053, 22.543]]}}], "notes_on_the_results": {"notes": ["in all of its cells the two crystals have mixed, so the interface isn't abrupt: the barrier there is that of the mixed layer found, and not of the contact's own crystal and face, and the interface energy includes the heat of that reaction, as far as this thin cell and short search let it go", "the search could add or remove atoms at the chemical potentials given, as if from a reservoir, and the interface energy includes what that gained; had the two crystals been their only source, with pure elements left over, the same cells would give 0.61 J/m², or less if those elements reacted in turn"]}, "run_times": ["structure search with the learned potential PET-MAD, 2 runs (195 to 216 atoms): 1,000 to 1,083 s each on 16 vCPUs (AMD EPYC).", "r²SCAN relaxation in our DFT code (216 atoms): 371 s on 60 vCPUs (Intel Xeon).", "r²SCAN single point in our DFT code (216 atoms): 1,034 s on 60 vCPUs (Intel Xeon).", "r²SCAN relaxation in our DFT code (195 atoms): 199 s on 16 vCPUs (AMD EPYC).", "r²SCAN single point in our DFT code (195 atoms): 294 s on 60 vCPUs (Intel Xeon)."]}